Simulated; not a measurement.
{"series": "Capture at the levels of As_Ge–C_Ge in germanium", "what_changes": "the charge", "about": "These values are gathered from the members' own records, and the series may have further members that aren't given here. A pair of members is compared in the methods that have both. The methods disagree on it if two put it in opposite orders, each by more than any stated margin, and it's otherwise too close to tell if one is within that margin. Signs are counted likewise. A percentage is null where the mean size is within the margin. Agreement between methods doesn't show that they're right.", "quantities": [{"quantity": "the level above the valence band, in eV", "methods_and_checks": ["DFT, in supercells of 120 to 224 sites, with the screened hybrid HSE06, r²SCAN with 1/ε∞ of exact exchange (DD-r²SCAN), the middle-range hybrid HISS and plain r²SCAN. Each has its own band edges and its own curves, along the line between the two charges' minima. A small v is a vacancy. HSE06's levels passed their lab check, missing 55 measured ones, mostly in Si, Ge and GaN, by 0.13 eV on average (10% of the gap), while HISS's and r²SCAN's failed it. HSE06's differences within a host missed by 0.14 eV, nearly their own mean size, its only three in oxides were about 0.4 eV too shallow, and no gate oxide or silicon nitride was checked."], "members": [{"member": "(+1/0)", "note": "Its own record has further notes.", "DD-r²SCAN": 0.24, "HISS": 0.42, "r²SCAN": 0.14}, {"member": "(0/-1)", "note": "Its own record has further notes.", "HSE06": 0.6, "DD-r²SCAN": 0.57, "HISS": 0.86, "r²SCAN": 0.4}]}, {"quantity": "the mean of the two charges' relaxation energies, in eV", "methods_and_checks": ["DFT, in supercells of 120 to 224 sites, with the screened hybrid HSE06, r²SCAN with 1/ε∞ of exact exchange (DD-r²SCAN), the middle-range hybrid HISS and plain r²SCAN. Each has its own band edges and its own curves, along the line between the two charges' minima. A small v is a vacancy. These missed their lab check: 20 in HSE06, mostly in GaN, were too large by 0.17 eV on average (53% of their mean), as an offset and not a factor, though changes within a host were good to 28%."], "members": [{"member": "(+1/0)", "note": "Its own record has further notes. HSE06's, DD-r²SCAN's, HISS's and r²SCAN's rest on an extended curve."}, {"member": "(0/-1)", "note": "Its own record has further notes."}]}, {"quantity": "the classical barrier to capturing an electron, in eV, where the level is in the gap and the curves give one under 2.5", "methods_and_checks": ["DFT, in supercells of 120 to 224 sites, with the screened hybrid HSE06, r²SCAN with 1/ε∞ of exact exchange (DD-r²SCAN), the middle-range hybrid HISS and plain r²SCAN. Each has its own band edges and its own curves, along the line between the two charges' minima. A small v is a vacancy. These missed their lab check: half of 16 in HSE06 were 0.12 to 2.3 eV where the measured activation energy is under 0.09, so a high one doesn't show that the real capture is slow."], "members": [{"member": "(+1/0)", "note": "Its own record has further notes. HSE06's, DD-r²SCAN's, HISS's and r²SCAN's rest on an extended curve.", "HSE06": 0.0, "DD-r²SCAN": 0.0, "HISS": 0.0, "r²SCAN": 0.0}, {"member": "(0/-1)", "note": "Its own record has further notes. HSE06's and DD-r²SCAN's rest on an extended curve.", "HSE06": 0.01, "DD-r²SCAN": 0.0, "HISS": 0.0, "r²SCAN": 0.01}], "agreement": {"margin": 0.03, "all methods": {"on_each_member's_sign": {"agree": 0, "disagree": 0, "too_close_to_tell": 2}, "on_each_pair's_order": {"agree": 0, "disagree": 0}}, "DD-r²SCAN against HSE06": {"on_each_member's_sign": {"agree": 0, "disagree": 0, "too_close_to_tell": 2}, "on_each_pair's_order": {"agree": 0, "disagree": 0}, "mean_difference": -0.005, "mean_absolute_difference_as_percent_of_the_mean_size": null, "mean_absolute_difference_in_changes_between_members_as_percent_of_their_mean_size": null}, "HISS against HSE06": {"on_each_member's_sign": {"agree": 0, "disagree": 0, "too_close_to_tell": 2}, "on_each_pair's_order": {"agree": 0, "disagree": 0}, "mean_difference": -0.005, "mean_absolute_difference_as_percent_of_the_mean_size": null, "mean_absolute_difference_in_changes_between_members_as_percent_of_their_mean_size": null}, "r²SCAN against HSE06": {"on_each_member's_sign": {"agree": 0, "disagree": 0, "too_close_to_tell": 2}, "on_each_pair's_order": {"agree": 0, "disagree": 0}, "mean_difference": 0.0, "mean_absolute_difference_as_percent_of_the_mean_size": null, "mean_absolute_difference_in_changes_between_members_as_percent_of_their_mean_size": null}}}, {"quantity": "the classical barrier to capturing a hole, in eV, where the level is in the gap and the curves give one under 2.5", "methods_and_checks": ["DFT, in supercells of 120 to 224 sites, with the screened hybrid HSE06, r²SCAN with 1/ε∞ of exact exchange (DD-r²SCAN), the middle-range hybrid HISS and plain r²SCAN. Each has its own band edges and its own curves, along the line between the two charges' minima. A small v is a vacancy. These missed their lab check: half of 16 in HSE06 were 0.12 to 2.3 eV where the measured activation energy is under 0.09, so a high one doesn't show that the real capture is slow."], "members": [{"member": "(+1/0)", "note": "Its own record has further notes.", "HSE06": 0.05}, {"member": "(0/-1)", "note": "Its own record has further notes. HSE06's, DD-r²SCAN's, HISS's and r²SCAN's rest on an extended curve."}]}]}